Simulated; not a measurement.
{"formula": "K2NbO3F", "space_group": "I4mm", "property": "band gap", "method": {"name": "HSE06, without phonons or spin–orbit coupling, but for the values that name the coupling", "program": "dft", "known_error": "In our tests on 25 oxides of early transition metals to which it gave 2 to 4 eV, HSE06 missed the measured gap, mostly an edge of absorption, by 0.4 eV on average, and was usually too wide."}, "notes": ["Coordinates of k are in the reciprocal axes of the conventional cell."], "structure": {"cell": {"a": 3.957, "c": 13.704}, "sites": [["K", "2a", 0, 0, 0], ["K", "2a", 0, 0, 0.3065], ["Nb", "2a", 0, 0, 0.6454], ["O", "2a", 0, 0, 0.5128], ["O", "4b", 0, 0.5, 0.1621], ["F", "2a", 0, 0, 0.81]], "relaxed_in": "r²SCAN", "starting_structure": "a calculated one from the Materials Project"}, "values": {"band_gap_eV": 3.06, "gap_type": "indirect", "valence_top_at": "zone-boundary point k = (0.5, 0.5, 0.5)", "conduction_bottom_at": "Γ", "least_direct_gap_eV": 3.97, "least_direct_gap_at": "Γ", "band_gap_with_spin_orbit_eV": 3.06}, "ground_state": {"method": "r²SCAN", "program": "dft", "energy_above_hull_meV_per_atom": 0, "band_gap_eV": 2.14, "magnetic_order": "none"}, "notes_on_the_results": {"notes": ["Spin–orbit coupling doesn't change the gap in r²SCAN on this structure, and so is taken not to change HSE06's."]}, "run_times": {"this_property": ["HSE06 single point with band energies (7 atoms, 147 k-points, bands at 3 k-points): 9 s on 16 vCPUs (AMD EPYC).", "r²SCAN+SOC single point with band energies (7 atoms, 100 k-points, with a search for the band edges over many further k-points): 14 s on 16 vCPUs (Intel Xeon).", "Together these used 6.1 vCPU-minutes.", "Of these, the runs added for a study of the band edges with spin–orbit coupling (methods run: r²SCAN+SOC) used 3.7 vCPU-minutes.", "A calculation may also rest on runs that weren't added for it."]}}